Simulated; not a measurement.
{"formula": "K2UO2F4", "space_group": "C2/m", "property": "Bader charges", "method": {"name": "r²SCAN, with Bader's analysis of the density", "program": "our DFT code", "known_error": "In our tests on over 100 crystals, our DFT code's and VASP's mean charges of an element differed by 0.01 e in the median, and by about 0.3 e at most, in perchlorates, where our DFT code's match a calculation with all the electrons."}, "notes": ["A Bader charge is not an oxidation state: in a salt it's usually smaller, and in an alloy it also counts how the atoms share the space.", "Our own script averages the atoms' charges, and gives any maximum of the density on a bond between two like atoms of a non-metal or metalloid to those atoms.", "The values leave out spin–orbit coupling.", "The remaining notes are on the crystal's structure and ground state.", "Where empty 5f levels set the gap, that in r²SCAN can be far narrower than a hybrid functional's, and we haven't tested it against measurement.", "With spin–orbit coupling a gap in r²SCAN is usually too narrow, so it needn't be nearer the real one than the gap without."], "values": {"mean_charges_e": {"K": 0.91, "U": 3.14, "O": -0.97, "F": -0.75}, "mean_basin_volumes_Å3": {"K": 19.5, "U": 14.6, "O": 16.1, "F": 15.8}}, "structure": {"cell": {"a": 10.394, "b": 6.313, "c": 4.538, "beta": 92.82}, "sites": [["K", "4i", 0.3392, 0, 0.6831], ["U", "2a", 0, 0, 0], ["O", "4i", 0.1258, 0, 0.2905], ["F", "8j", 0.1032, 0.2649, 0.8006]], "relaxed_in": "r²SCAN", "starting_structure": "a calculated one from the Alexandria database"}, "ground_state": {"method": "r²SCAN", "program": "our DFT code", "energy_above_hull_meV_per_atom": 28, "magnetic_order": "none"}, "run_times": {"this_property": ["Our DFT code, r²SCAN single point with Bader charges (9 atoms, 252 k-points): 35 s on 4 vCPUs (Intel Xeon)."]}}